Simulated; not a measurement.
{"formula": "TbInO3", "space_group": "P6_3cm", "property": "elastic stiffness", "method": {"name": "r²SCAN, from the stresses under strains of about 1% with the atoms relaxed, at 0 K", "program": "our DFT code", "known_error": "In our tests of r²SCAN on semiconductors and insulators without moments, the bulk modulus was typically 6% from the measured one (167 crystals), and the shear modulus 4%, mostly too high (57)."}, "notes": ["The constants are the independent ones, in Voigt's notation, with x along a and y in the plane of a and b.", "The first three moduli are a polycrystal's, as Hill's means of Reuss's and Voigt's bounds, and they give the sound speeds and the Debye temperature. The hydrostatic bulk modulus is a single crystal's, in the limit of zero pressure. The minimum conductivity is Cahill's estimate of what vibrations alone would carry in the same solid fully disordered, at high temperature, and isn't the crystal's.", "An elastically stable crystal can still have unstable vibrations.", "With 4f held in the core, any softening from those electrons' order or their response to a strain is left out. In our tests on 19 such crystals of trivalent lanthanides, eight of them elements, the bulk modulus was typically 4% from the measured one.", "The remaining notes are on the crystal's structure and ground state.", "Tb is calculated as trivalent, with its 4f electrons held in the core, so their moment and levels are left out. Its PAW file is pslibrary's, regenerated with an added f projector that was set by agreement with VASP.", "Tb's filled 4f level can really lie above the anions' bands, and narrow the gap greatly.", "The gap in r²SCAN is usually too narrow, unless a real 4f level lies inside it."], "caution": "The crystal's structure or ground state is in some doubt; see the notes after the results.", "values": {"bulk_modulus_GPa": 160, "shear_modulus_GPa": 64.4, "young_modulus_GPa": 170, "poisson_ratio": 0.32, "elastically_stable": true, "elastic_constants_GPa": {"C11": 231, "C12": 120, "C13": 118, "C33": 273, "C44": 71.5}, "density_g_per_cm3": 7.57, "hydrostatic_bulk_modulus_GPa": 160, "bulk_modulus_bounds_GPa": [160, 161], "shear_modulus_bounds_GPa": [63.9, 65.0], "universal_anisotropy_index": 0.09, "bulk_over_shear_modulus": 2.49, "young_moduli_along_x_y_z_GPa": [153, 153, 193], "linear_compressibilities_along_x_y_z_per_TPa": [2.29, 2.29, 1.68], "longitudinal_sound_speed_km_per_s": 5.71, "transverse_sound_speed_km_per_s": 2.92, "mean_sound_speed_km_per_s": 3.27, "debye_temperature_K": 403, "minimum_lattice_thermal_conductivity_W_per_m_K": 1.1}, "structure": {"cell": {"a": 6.312, "c": 12.279}, "sites": [["Tb", "2a", 0, 0, 0], ["Tb", "4b", "1/3", "2/3", 0.0374], ["In", "6c", 0.3335, 0, 0.2712], ["O", "2a", 0, 0, 0.3027], ["O", "4b", "1/3", "2/3", 0.2429], ["O", "6c", 0.3053, 0, 0.1004], ["O", "6c", 0.3626, 0, 0.4402]], "relaxed_in": "r²SCAN", "starting_structure": "a measured one from the Crystallography Open Database"}, "ground_state": {"method": "r²SCAN", "program": "our DFT code", "energy_above_hull_meV_per_atom": 0, "magnetic_order_without_4f_moments": "none"}, "notes_on_the_results": {"notes": ["The remaining notes are on the crystal's structure and ground state.", "Learned potentials relaxed some other structures of this formula and put them higher, and DFT didn't calculate them, so one may still be lower."]}, "run_times": {"this_property": ["Our DFT code, r²SCAN relaxation in a fixed cell for the elastic constants, 4 runs (30 atoms, 75 k-points, 4 steps): 26 to 45 s each on 16 vCPUs (AMD EPYC), summing to 2.4 min."]}}